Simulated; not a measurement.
{"formula": "MoCr2Ir5", "space_group": "Fmm2", "property": "magnetocrystalline anisotropy and orbital moments", "method": {"name": "r²SCAN with spin–orbit coupling, in the projected form, by second variation, summed by tetrahedra, without the spins' canting", "program": "dft", "known_error": "On 20 ferromagnetic metals in our tests, given their measured structures and orders, it had the measured easy direction for 16 and the anisotropy constant within a factor of two for 10, but another order can reverse its sign. r²SCAN has no unique form for spins that can tilt. On 60 random magnets with small cells, in the DFT code but with smearing, older PAW data and coarser k-meshes, the spin–orbit part in its multicollinear form, which we trust less, differed from the projected form's by a median of 21%, and had the other sign for 6."}, "notes": ["With so heavy an element, second variation can be a third off a self-consistent result.", "The anisotropy is for 0 K, and includes the dipolar energy. We haven't tested the orbital moments against measurements.", "The remaining notes are on the crystal's structure and ground state.", "r²SCAN puts the magnetic metals Cr, Fe and Co too low in energy beside many of their compounds, so one that has been made can seem unstable, most of all where that element is among its competing phases.", "r²SCAN can give a metal moments that are too large, or that the real one lacks, and can choose the wrong order."], "values": {"anisotropy_constant_MJ_per_m3": 0.2, "anisotropy_energy_meV_per_magnetic_atom": 0.071, "easy_axis": "c", "hard_axis": "b", "direction_is_clear_of_the_k_point_error": false, "orbital_moments_μB": {"spins along c": {"Cr": 0.065}, "spins along a": {"Cr": 0.08}}}, "structure": {"cell": {"a": 5.458, "b": 8.704, "c": 9.434}, "sites": [["Mo", "4a", 0, 0, 0], ["Cr", "8c", 0, 0.244, 0.3317], ["Ir", "4a", 0, 0, 0.5026], ["Ir", "8b", 0.25, 0.25, 0.0815], ["Ir", "8d", 0.247, 0, 0.7581]], "relaxed_in": "r²SCAN", "starting_structure": "a calculated one from the Alexandria database"}, "ground_state": {"method": "r²SCAN", "program": "dft", "energy_above_hull_meV_per_atom": 36, "magnetic_order": "antiferromagnetic"}, "notes_on_the_results": {"notes": ["In the calculated order, spins are opposed in all of the Cr–Cr pairs at 2.73 Å. The real crystal's pattern can be another.", "Spin–orbit coupling is added to the collinear state by second variation. In r²SCAN the spin moments within atomic spheres are Cr ±2.51 μB.", "The easiest direction comes out as c. Spins along a cost 0.071 meV per magnetic atom more, and along b, the hardest, 0.209. The barrier between the first two is K = 0.203 MJ/m³, to within about 0.119 from the k-points and how they are summed. K is too near its error, so which direction is easier isn't settled.", "In meV per magnetic atom, the energy along a less that along c is made of +0.090 from spin–orbit coupling in second variation with smearing, −0.062 from removing the smearing and +0.044 from the dipolar fields between the atoms (without a sample's shape). Half the change in each element's spin–orbit energy is Mo +0.012, Cr +0.125, Ir −0.295. That splits what two elements cause together equally between them, and would add up to the first part if second order were exact. Here the shares add up to −0.158, which is far from it, so they are at best a rough guide to which element causes the anisotropy.", "Orbital moments are means over a site's atoms, projected on orthogonalised (Löwdin) atomic orbitals, in second variation, and positive where parallel to the atom's spin.", "The dipolar part is summed over the spin density of the run without spin–orbit coupling. It leaves out each atom's field on itself, taking an atom to be all the points that lie nearest to it.", "In its projected form, r²SCAN sees the spin density only along the direction that is being tested, so a tilt of the spins away from that direction has no exchange field. Symmetry lets the spins cant when they lie along some of these directions. The projected form leaves out the energy of that canting, which can exceed the whole anisotropy, and reverse its sign.", "By the DFT code's own check, second variation's spin–orbit part may be off even in sign, through terms of higher order in the coupling or too coarse a k-mesh.", "The finest k-mesh has 9,720 points. The directions' energies are summed on it by tetrahedra, which have no smearing but converge more slowly with the k-mesh. The density, the spin and orbital moments and the elements' shares have a Gaussian smearing of 0.1 eV. The PAW data and the cutoff, of 627 eV, are the defaults of the DFT code."]}, "run_times": {"this_property": ["r²SCAN single point (8 atoms, 360 k-points, spin-polarised): 44 s on 8 vCPUs (Intel Xeon).", "NumPy and SciPy, dipolar sum over the spin density: 4 s on 8 vCPUs (Intel Xeon).", "r²SCAN single point with force-theorem magnetic anisotropy, continued from the converged state, 2 runs (8 atoms, 360 k-points, spin-polarised): 6.8 min (2,880-point k-mesh for the non-self-consistent bands) and 18 min (9,720-point k-mesh for the non-self-consistent bands) on 8 vCPUs (Intel Xeon).", "Together these used 3.4 vCPU-hours."]}}